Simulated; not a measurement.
{"formula": "Zn2Ni3SbO8", "space_group": "R-3m", "property": "band gap", "method": {"name": "HSE06, without phonons or spin–orbit coupling", "program": "dft", "known_error": "In our tests HSE06 left no gap in two magnets that are measured to have one of about 1 eV or more."}, "notes": ["The calculation keeps the crystal's symmetry, so it could miss a gap that needs orbitals or charges to order, or atoms to pair.", "The remaining notes are on the crystal's structure and ground state.", "r²SCAN+U can choose the wrong magnetic order, or give one to a crystal that really has none."], "caution": "The crystal's structure or ground state is in some doubt; see the notes after the results.", "structure": {"cell": {"a": 5.91, "c": 14.903}, "sites": [["Zn", "6c", 0, 0, 0.3652], ["Ni", "9d", 0.5, 0, 0.5], ["Sb", "3a", 0, 0, 0], ["O", "6c", 0, 0, 0.2339], ["O", "18h", 0.1539, 0.8461, 0.082]], "relaxed_in": "r²SCAN+U (U = 2.4 eV on Ni)", "starting_structure": "a calculated one, made by putting other elements into a structure from the Materials Project or the Crystallography Open Database and relaxing it with the learned potential PET-OMat"}, "values": {"band_gap_eV": 0.0, "sizes_of_the_largest_moments_within_atomic_spheres_μB": {"Ni": 1.53}}, "ground_state": {"method": "r²SCAN+U", "program": "dft", "energy_above_hull_meV_per_atom": 0, "band_gap_eV": 0.0, "band_gap_with_spin_orbit_eV": 0.0, "magnetic_order": "antiferromagnetic"}, "notes_on_the_results": {"notes": ["The remaining notes are on the crystal's structure and ground state.", "The ground state's Fermi level lies about 0.3 eV below a gap of about 1.6 eV, with 2 holes between them for every 28 atoms.", "The crystal comes out as a metal with its U, which suits insulators: a U favours moments, and an order of charges or orbitals that would open a gap can be missed."]}, "run_times": {"this_property": ["HSE06 single point with band energies, 2 runs (28 atoms, 50 k-points, bands at 5 k-points, spin-polarised): 2.0 min each on 16 vCPUs (AMD EPYC).", "PBEsol+U single point, 2 runs (28 atoms, 16 k-points, spin-polarised): 9 to 10 s each on 4 vCPUs (AMD EPYC).", "PBEsol+U search for the lowest filling of the orbitals (28 atoms, 16 k-points, spin-polarised, light settings): 16 s on 4 vCPUs (AMD EPYC).", "Together these used 67 vCPU-minutes."]}}